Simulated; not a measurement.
{"case": "S in place of Ge or Si at the interface of Ge on Si(111)", "method": "The results below are calculated by density functional theory, and not measured. Each follows the name of its functional. The learned potential PET-MAD relaxed 171 starting structures. From its lowest, undistorted sites, forms found in other regions and displacements of the best, r²SCAN in our DFT code (PAW, 500 eV, Gaussian smearing of 0.1 eV) relaxed 42 to 0.02 eV/Å on a shifted 3×3 k-mesh, and gave the listed sites' values on 9×9. The cell keeps the clean superlattice's size. HSE06, also in our DFT code, ran on the whole cell at r²SCAN's structures. Its value is its difference from r²SCAN on 3×3, added to r²SCAN's. Taking that on 2×2 instead moves the energies and shifts that are given by up to 0.01 eV. Band edges are the bulk crystal's in the same functional, placed in the cell by the potential at its atoms. A site has spin only where a moment is given. Nothing has spin–orbit coupling.", "check_against_measurements": "Eight partition energies, of B, P and As between Si or Ge and SiGe and of Be and Zn at junctions on GaAs and InP, were compared with values worked out from measured concentrations, after scaling to the measured alloy where that differed. r²SCAN had the preferred side right in all eight and missed them by 0.05 eV (root mean square), and HSE06 by 0.07 eV, against 0.12 eV for guessing no preference. Arsenic was tested only against Ge, and the values on Si are means over two ordered alloys, of which that with 25% Ge gave P no preference. No measurement tested the segregation energies to the interface itself, the shifts, the offsets, any interstitial, any other dopant or host, or any other sort of junction.", "numerical_checks": "In 13 cases at such junctions, r²SCAN single points in VASP came within 0.02 eV of our DFT code's for one segregation energy each and any shift, and a finer k-mesh moved those by up to 0.02 eV. A longer search found no lower site for that energy. In eight more, with Li, Na, Cu, Br, Tl, Pb, Sc and Cd, r²SCAN in VASP came within 0.03 eV.", "limits": "This is one ordered interface at 0 K, with one dopant atom in each cell. It has no steps, dislocations, vacancies, clusters or second phases, which can dominate a real sample, and nothing tests whether so much of the dopant would dissolve.", "interface": "Calculated figures here are r²SCAN's, unless another method is named. The cell is a coherent (111) superlattice of 28 Å of Si and 30 Å of Ge, in the diamond structure, at r²SCAN's lattice constant of Si (a = 5.444 Å). The Ge is compressed by 4.1% in the plane. The interfaces lie between bilayers. In r²SCAN the clean cell has a gap of only 0.11 eV on a k-mesh through Γ, so a small shift of the bands can move charge between the layers. The atoms and the period were relaxed in r²SCAN from the ideal lattice's sites. No intermixed or stepped interface was tried, and there are no dislocations.", "definitions": "The segregation energy is that of the cell with S on the lowest site found at the interface, less that with it on the lowest found in one side's interior, both in place of Ge or Si. It is negative where the dopant prefers the interface, which reaches from about 4.5 Å under the boundary to 3.3 Å over it. The boundary is the height at which Si, below, meets Ge. The energies in sites count from that lowest site at the interface. Every cell is neutral and has one dopant, so in an interior too the dopants form a sheet. Its carriers can pass to the other side, 1 to 2 nm away, so that reference isn't a bulk crystal's at a set Fermi level. The shift is the rise that the dopant gives to the bands of Ge against those of Si, from the electrostatic potential at each side's deep atoms, followed along its slope to the boundary. Only one of the cell's two interfaces is doped. An offset is the edge of Ge less that of Si. S was also tried as an interstitial, with DFT only where the potential put that near the lowest. Sites that replace different atoms are compared at the chemical potentials that the crystals Si and Ge set.", "warnings": ["There is no value at a lower density, so how far the results are from a lone dopant's is untested.", "Some of these results are doubtful; see the notes after them."], "dopant_density_in_1e14_per_cm2": 1.95, "segregation_energy_eV": {"from the interior of Si": {"r2SCAN": null, "HSE06": null}, "from the interior of Ge": {"r2SCAN": null, "HSE06": null}}, "band_offset_shift_eV": {"r2SCAN": null, "HSE06": null}, "lowest_site_at_the_interface": {"relaxed_in": "r2SCAN", "place": "the second atomic layer of Si", "sort": "in place of Si", "height_over_the_boundary_A": -2.2, "neighbours": "2 Si at 2.18 to 2.20 Å", "replaces_atom": 65, "an_atom_beside_it_bonds_to_one_beside_its_copy_in_the_next_cell": true, "largest_move_of_another_atom_A": 0.8}, "partition_energy_eV": {"inside Ge less inside Si": {"r2SCAN": null, "HSE06": null}}, "band_offsets_eV": {"r2SCAN": {"clean": {"valence": 0.84, "conduction": 0.27}}, "HSE06": {"clean": {"valence": 0.95, "conduction": 0.35}}}, "sites": [{"relaxed_in": "r2SCAN", "place": "the interior of Si", "sort": "in place of Si", "height_over_the_boundary_A": -14.7, "neighbours": "2 Si at 2.18 to 2.20 Å", "replaces_atom": 33, "an_atom_beside_it_bonds_to_one_beside_its_copy_in_the_next_cell": true, "largest_move_of_another_atom_A": 0.8, "counts_as_the_interface": false, "energy_eV": {"r2SCAN": 0.03, "HSE06": 0.03}}, {"relaxed_in": "r2SCAN", "place": "the sixth atomic layer of Si", "sort": "in place of Si", "height_over_the_boundary_A": -8.4, "neighbours": "2 Si at 2.18 to 2.20 Å", "replaces_atom": 49, "an_atom_beside_it_bonds_to_one_beside_its_copy_in_the_next_cell": true, "largest_move_of_another_atom_A": 0.8, "counts_as_the_interface": false, "energy_eV": {"r2SCAN": 0.03}}, {"relaxed_in": "r2SCAN", "place": "the third atomic layer of Si", "sort": "in place of Si", "height_over_the_boundary_A": -4.2, "neighbours": "2 Si at 2.18 to 2.20 Å", "replaces_atom": 61, "an_atom_beside_it_bonds_to_one_beside_its_copy_in_the_next_cell": true, "largest_move_of_another_atom_A": 0.8, "counts_as_the_interface": true, "energy_eV": {"r2SCAN": 0.03, "HSE06": 0.03}, "band_offset_shift_eV": {"r2SCAN": null, "HSE06": null}}, {"relaxed_in": "r2SCAN", "place": "the second atomic layer of Si", "sort": "in place of Si", "height_over_the_boundary_A": -2.2, "neighbours": "2 Si at 2.18 to 2.20 Å", "replaces_atom": 65, "an_atom_beside_it_bonds_to_one_beside_its_copy_in_the_next_cell": true, "largest_move_of_another_atom_A": 0.8, "counts_as_the_interface": true, "energy_eV": {"r2SCAN": 0.0, "HSE06": 0.0}, "band_offset_shift_eV": {"r2SCAN": null, "HSE06": null}}, {"relaxed_in": "r2SCAN", "place": "the first atomic layer of Si", "sort": "in place of Si", "height_over_the_boundary_A": -1.0, "neighbours": "1 Si at 2.19 Å and 1 Ge at 2.29 Å", "replaces_atom": 69, "an_atom_beside_it_bonds_to_one_beside_its_copy_in_the_next_cell": true, "largest_move_of_another_atom_A": 0.8, "counts_as_the_interface": true, "energy_eV": {"r2SCAN": 0.24}, "band_offset_shift_eV": {"r2SCAN": null}}, {"relaxed_in": "r2SCAN", "place": "the first atomic layer of Ge", "sort": "in place of Ge", "height_over_the_boundary_A": 0.9, "neighbours": "1 Si at 2.15 Å and 1 Ge at 2.32 Å", "replaces_atom": 73, "an_atom_beside_it_bonds_to_one_beside_its_copy_in_the_next_cell": true, "largest_move_of_another_atom_A": 0.7, "counts_as_the_interface": true, "energy_eV": {"r2SCAN": 0.24}, "band_offset_shift_eV": {"r2SCAN": null}}, {"relaxed_in": "r2SCAN", "place": "the first atomic layer of Ge", "sort": "in place of Ge", "height_over_the_boundary_A": 0.9, "neighbours": "1 Si at 2.18 Å and 3 Ge at 2.59 to 2.66 Å", "replaces_atom": 73, "counts_as_the_interface": true, "energy_eV": {"r2SCAN": 0.43}, "band_offset_shift_eV": {"r2SCAN": null}}, {"relaxed_in": "r2SCAN", "place": "the interior of Ge", "sort": "in place of Ge", "height_over_the_boundary_A": 14.2, "neighbours": "2 Ge at 2.25 to 2.30 Å", "replaces_atom": 105, "an_atom_beside_it_bonds_to_one_beside_its_copy_in_the_next_cell": true, "largest_move_of_another_atom_A": 0.7, "counts_as_the_interface": false, "energy_eV": {"r2SCAN": 0.49, "HSE06": 0.47}}, {"relaxed_in": "r2SCAN", "place": "the interior of Ge", "sort": "in place of Ge", "height_over_the_boundary_A": 14.2, "neighbours": "4 Ge at 2.32 to 2.62 Å", "replaces_atom": 105, "counts_as_the_interface": false, "energy_eV": {"r2SCAN": 0.62}}, {"relaxed_in": "r2SCAN", "place": "the interior of Ge", "sort": "in place of Ge", "height_over_the_boundary_A": 15.5, "neighbours": "3 Ge at 2.36 to 2.37 Å", "replaces_atom": 105, "moved_off_that_site_A": 1.0, "counts_as_the_interface": false, "energy_eV": {"r2SCAN": 0.62}}], "change_in_an_electrons_potential_energy": {"about": "In r²SCAN, with the dopant on that lowest site: the median over the other atoms in slices of 4 Å, against the deep atoms of Si.", "height_over_the_boundary_A": [-27, -22, -17, -14, -10, -6, -2, 2, 6, 10, 14, 18, 22, 26, 29], "eV": [0.02, 0.02, 0.01, 0.0, -0.01, -0.01, 0.1, 0.03, 0.05, 0.04, 0.03, 0.03, 0.02, 0.02, 0.02]}, "why_null": ["For r²SCAN's segregation energy from Si, HSE06's segregation energy from Si, r²SCAN's segregation energy from Ge, HSE06's segregation energy from Ge, r²SCAN's shift, HSE06's shift, r²SCAN's partition energy, HSE06's partition energy and a shift in sites: a site's form may exist only in a dense sheet, and no wider cell bore it out.", "For a shift in sites: the doped cell has a partly filled band or bent bands, so that the shift depends on where it's read."], "structures": {"about": "Cartesian positions in Å, both relaxed in r²SCAN. The doped one has the lowest site at the interface, and began from PET-MAD's relaxed structure. Atoms count from 1.", "cell": [[7.6995, 0.0, 0.0], [-3.8497, 6.668, 0.0], [0.0, 0.0, 58.1917]], "boundary_z": 27.82, "clean": ["Si 0.001 -0.001 0.702", "Si -1.924 3.333 0.703", "Si 3.851 0.000 0.702", "Si 1.926 3.333 0.702", "Si 0.001 2.222 1.483", "Si -1.924 5.556 1.483", "Si 3.851 2.222 1.483", "Si 1.926 5.556 1.483", "Si 0.001 2.222 3.841", "Si -1.924 5.556 3.841", "Si 3.850 2.222 3.841", "Si 1.925 5.556 3.841", "Si 1.926 1.111 4.627", "Si 0.001 4.445 4.627", "Si 5.775 1.111 4.627", "Si 3.850 4.445 4.627", "Si 1.925 1.111 6.984", "Si 0.000 4.445 6.984", "Si 5.774 1.111 6.983", "Si 3.850 4.445 6.983", "Si 0.000 0.000 7.769", "Si -1.925 3.334 7.769", "Si 3.850 0.000 7.769", "Si 1.925 3.334 7.769", "Si -0.001 0.000 10.125", "Si -1.926 3.334 10.125", "Si 3.849 0.000 10.125", "Si 1.924 3.334 10.125", "Si 0.000 2.223 10.910", "Si -1.925 5.557 10.911", "Si 3.849 2.223 10.911", "Si 1.924 5.557 10.911", "Si -0.001 2.223 13.267", "Si -1.926 5.557 13.267", "Si 3.848 2.223 13.267", "Si 1.924 5.557 13.267", "Si 1.924 1.112 14.052", "Si -0.001 4.446 14.052", "Si 5.774 1.112 14.052", "Si 3.849 4.446 14.052", "Si 1.923 1.112 16.409", "Si -0.002 4.446 16.409", "Si 5.773 1.112 16.409", "Si 3.848 4.446 16.409", "Si -0.001 0.001 17.194", "Si -1.926 3.335 17.194", "Si 3.848 0.001 17.194", "Si 1.923 3.335 17.194", "Si -0.002 0.001 19.551", "Si -1.927 3.335 19.551", "Si 3.848 0.001 19.551", "Si 1.923 3.335 19.551", "Si -0.002 2.224 20.336", "Si -1.927 5.558 20.336", "Si 3.848 2.224 20.336", "Si 1.923 5.558 20.336", "Si -0.003 2.224 22.693", "Si -1.928 5.558 22.693", "Si 3.847 2.224 22.693", "Si 1.922 5.558 22.693", "Si 1.922 1.113 23.478", "Si -0.002 4.447 23.478", "Si 5.772 1.113 23.478", "Si 3.847 4.447 23.478", "Si 1.922 1.113 25.837", "Si -0.003 4.447 25.837", "Si 5.772 1.113 25.837", "Si 3.847 4.447 25.837", "Si -0.003 0.001 26.617", "Si -1.927 3.335 26.617", "Si 3.847 0.002 26.617", "Si 1.922 3.335 26.617", "Ge -0.003 0.001 29.015", "Ge -1.927 3.336 29.015", "Ge 3.847 0.002 29.015", "Ge 1.922 3.335 29.015", "Ge -0.002 2.224 29.899", "Ge -1.927 5.558 29.899", "Ge 3.847 2.224 29.899", "Ge 1.922 5.558 29.899", "Ge -0.003 2.223 32.340", "Ge -1.928 5.557 32.340", "Ge 3.847 2.224 32.340", "Ge 1.922 5.558 32.340", "Ge 1.923 1.112 33.221", "Ge -0.002 4.446 33.221", "Ge 5.772 1.112 33.221", "Ge 3.847 4.446 33.221", "Ge 1.923 1.112 35.664", "Ge -0.002 4.446 35.665", "Ge 5.772 1.112 35.664", "Ge 3.847 4.446 35.664", "Ge -0.002 0.001 36.546", "Ge -1.927 3.335 36.546", "Ge 3.848 0.001 36.546", "Ge 1.923 3.334 36.546", "Ge -0.002 0.001 38.989", "Ge -1.926 3.334 38.990", "Ge 3.848 0.000 38.990", "Ge 1.924 3.334 38.990", "Ge -0.001 2.223 39.871", "Ge -1.926 5.557 39.871", "Ge 3.849 2.223 39.871", "Ge 1.924 5.557 39.871", "Ge -0.001 2.222 42.315", "Ge -1.926 5.557 42.315", "Ge 3.849 2.223 42.315", "Ge 1.924 5.556 42.315", "Ge 1.925 1.111 43.196", "Ge -0.001 4.445 43.196", "Ge 5.774 1.111 43.196", "Ge 3.849 4.445 43.196", "Ge 1.925 1.111 45.640", "Ge 0.000 4.445 45.640", "Ge 5.775 1.111 45.640", "Ge 3.850 4.445 45.640", "Ge 0.000 -0.001 46.521", "Ge -1.925 3.333 46.522", "Ge 3.850 -0.001 46.521", "Ge 1.925 3.334 46.522", "Ge 0.001 -0.001 48.965", "Ge -1.924 3.333 48.965", "Ge 3.850 -0.001 48.965", "Ge 1.925 3.333 48.965", "Ge 0.001 2.222 49.847", "Ge -1.924 5.556 49.847", "Ge 3.851 2.221 49.847", "Ge 1.926 5.556 49.847", "Ge 0.001 2.222 52.290", "Ge -1.924 5.556 52.290", "Ge 3.850 2.222 52.290", "Ge 1.926 5.556 52.290", "Ge 1.926 1.110 53.171", "Ge 0.001 4.444 53.171", "Ge 5.776 1.111 53.171", "Ge 3.851 4.444 53.171", "Ge 1.926 1.111 55.612", "Ge 0.001 4.445 55.612", "Ge 5.775 1.111 55.612", "Ge 3.851 4.445 55.612", "Ge 0.001 -0.001 56.497", "Ge -1.924 3.333 56.497", "Ge 3.851 -0.001 56.497", "Ge 1.926 3.333 56.497"], "doped": ["Si 0.020 0.006 0.688", "Si -1.905 3.340 0.689", "Si 3.870 0.006 0.688", "Si 1.945 3.340 0.688", "Si 0.019 2.228 1.468", "Si -1.906 5.562 1.468", "Si 3.869 2.228 1.468", "Si 1.944 5.562 1.467", "Si 0.010 2.222 3.825", "Si -1.915 5.556 3.825", "Si 3.859 2.222 3.825", "Si 1.934 5.556 3.824", "Si 1.933 1.110 4.610", "Si 0.009 4.444 4.608", "Si 5.783 1.110 4.609", "Si 3.858 4.444 4.609", "Si 1.923 1.104 6.965", "Si -0.002 4.439 6.964", "Si 5.773 1.104 6.965", "Si 3.848 4.439 6.965", "Si -0.003 -0.008 7.750", "Si -1.928 3.326 7.748", "Si 3.847 -0.008 7.748", "Si 1.922 3.327 7.748", "Si -0.014 -0.013 10.106", "Si -1.938 3.321 10.104", "Si 3.836 -0.014 10.104", "Si 1.911 3.321 10.104", "Si -0.015 2.209 10.889", "Si -1.939 5.542 10.889", "Si 3.835 2.208 10.886", "Si 1.909 5.542 10.891", "Si -0.026 2.204 13.245", "Si -1.950 5.537 13.245", "Si 3.824 2.203 13.240", "Si 1.898 5.536 13.247", "Si 1.899 1.091 14.027", "Si -0.028 4.424 14.034", "Si 5.747 1.092 14.027", "Si 3.824 4.423 14.026", "Si 1.890 1.086 16.383", "Si -0.040 4.418 16.392", "Si 5.736 1.087 16.381", "Si 3.814 4.417 16.381", "Si -0.038 -0.028 17.157", "Si -1.967 3.305 17.178", "Si 3.813 -0.026 17.170", "Si 1.889 3.307 17.169", "Si -0.049 -0.033 19.508", "Si -1.979 3.299 19.537", "Si 3.805 -0.031 19.526", "Si 1.879 3.303 19.525", "Si -0.044 2.184 20.296", "Si -1.976 5.531 20.297", "Si 3.791 2.184 20.331", "Si 1.882 5.527 20.308", "Si -0.062 2.184 22.647", "Si -1.986 5.511 22.648", "Si 3.770 2.172 22.699", "Si 1.885 5.530 22.664", "Si 1.834 1.052 23.467", "Si -0.050 4.410 23.401", "Si 5.718 1.085 23.451", "Si 3.800 4.401 23.451", "S 1.955 1.128 25.640", "Si -0.114 4.377 25.725", "Si 5.869 1.115 25.794", "Si 3.903 4.526 25.794", "Si 0.184 0.108 26.456", "Si -1.967 3.309 26.619", "Si 4.527 -0.441 26.851", "Si 1.883 4.142 26.851", "Ge 0.149 0.090 28.915", "Ge -1.844 3.381 29.011", "Ge 3.992 0.017 29.106", "Ge 2.015 3.455 29.107", "Ge 0.094 2.283 29.890", "Ge -1.833 5.609 29.891", "Ge 3.937 2.273 29.895", "Ge 2.112 5.669 30.012", "Ge 0.094 2.291 32.339", "Ge -1.828 5.608 32.340", "Ge 3.941 2.277 32.346", "Ge 2.085 5.654 32.434", "Ge 2.013 1.165 33.219", "Ge 0.122 4.522 33.208", "Ge 5.875 1.210 33.271", "Ge 3.978 4.484 33.272", "Ge 2.014 1.165 35.666", "Ge 0.097 4.505 35.658", "Ge 5.867 1.189 35.704", "Ge 3.959 4.489 35.705", "Ge 0.092 0.054 36.557", "Ge -1.812 3.401 36.591", "Ge 3.940 0.056 36.550", "Ge 2.015 3.387 36.551", "Ge 0.085 0.049 38.999", "Ge -1.831 3.389 39.024", "Ge 3.932 0.050 38.994", "Ge 2.007 3.382 38.995", "Ge 0.090 2.267 39.890", "Ge -1.841 5.613 39.889", "Ge 3.933 2.272 39.876", "Ge 2.006 5.605 39.874", "Ge 0.077 2.263 42.329", "Ge -1.851 5.603 42.328", "Ge 3.924 2.265 42.318", "Ge 1.998 5.599 42.317", "Ge 2.001 1.155 43.209", "Ge 0.074 4.488 43.201", "Ge 5.847 1.152 43.199", "Ge 3.922 4.487 43.199", "Ge 1.991 1.148 45.648", "Ge 0.065 4.481 45.643", "Ge 5.838 1.147 45.641", "Ge 3.913 4.481 45.641", "Ge 0.063 0.035 46.521", "Ge -1.862 3.369 46.520", "Ge 3.914 0.034 46.524", "Ge 1.988 3.370 46.524", "Ge 0.053 0.028 48.962", "Ge -1.871 3.362 48.961", "Ge 3.904 0.028 48.964", "Ge 1.979 3.363 48.964", "Ge 0.053 2.250 49.841", "Ge -1.872 5.584 49.841", "Ge 3.903 2.251 49.842", "Ge 1.978 5.585 49.844", "Ge 0.042 2.244 52.283", "Ge -1.882 5.578 52.283", "Ge 3.892 2.244 52.283", "Ge 1.968 5.578 52.284", "Ge 1.967 1.131 53.161", "Ge 0.042 4.465 53.162", "Ge 5.816 1.132 53.162", "Ge 3.892 4.465 53.162", "Ge 1.956 1.125 55.601", "Ge 0.031 4.459 55.601", "Ge 5.806 1.125 55.601", "Ge 3.881 4.459 55.601", "Ge 0.031 0.013 56.484", "Ge -1.894 3.346 56.485", "Ge 3.880 0.012 56.484", "Ge 1.956 3.346 56.484"]}, "notes_on_the_results": {"warnings": ["On one or more of the main sites, an atom beside S bonds to one beside its copy in the next cell. A lone dopant may not be able to take that form, so any values at the lower density are the better guide."]}, "run_times": ["r²SCAN relaxation in our DFT code, 50 runs (144 to 145 atoms): 101 to 725 s each on 16 vCPUs (AMD EPYC, Intel Xeon).", "search of the dopant's sites with the learned potential PET-MAD (144 atoms): 324 s on 16 vCPUs (AMD EPYC).", "r²SCAN single point in our DFT code, 22 runs (2 to 144 atoms): 4 to 310 s each on 16 vCPUs (AMD EPYC).", "r²SCAN single point in our DFT code, 11 runs (144 atoms): 250 to 337 s each on 32 vCPUs (AMD EPYC).", "HSE06 single point in our DFT code (144 atoms): 297 s on 60 vCPUs (Intel Xeon).", "HSE06 single point in our DFT code, 4 runs (144 atoms): 197 to 262 s each on 32 vCPUs (AMD EPYC).", "HSE06 single point in our DFT code, 7 runs (2 to 144 atoms): 5 to 177 s each on 16 vCPUs (AMD EPYC).", "r²SCAN band edges of a bulk crystal in our DFT code, 4 runs (2 atoms): 3 to 5 s each on 16 vCPUs (AMD EPYC).", "HSE06 band edges of a bulk crystal in our DFT code, 2 runs (2 atoms): 6 to 8 s each on 16 vCPUs (AMD EPYC)."]}